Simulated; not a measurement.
{"formula": "Hg(NO3)I", "space_group": "Pnma", "property": "Bader charges", "method": {"name": "r²SCAN+rVV10, with Bader's analysis of the density", "program": "our DFT code", "known_error": "In our tests on over 100 crystals, our DFT code's and VASP's mean charges of an element differed by 0.01 e in the median, and by about 0.3 e at most, in perchlorates, where our DFT code's match a calculation with all the electrons."}, "notes": ["A Bader charge is not an oxidation state: in a salt it's usually smaller, and in an alloy it also counts how the atoms share the space.", "Our own script averages the atoms' charges, and gives any maximum of the density on a bond between two like atoms of a non-metal or metalloid to those atoms.", "The values leave out spin–orbit coupling.", "The remaining notes are on the crystal's structure and ground state.", "The gap in r²SCAN+rVV10 is typically 20 to 30% too narrow, by our tests."], "values": {"mean_charges_e": {"Hg": 0.76, "N": 0.87, "I": 0.02, "O": -0.55}, "mean_basin_volumes_Å3": {"Hg": 21.1, "N": 5.9, "I": 43.0, "O": 15.5}}, "structure": {"cell": {"a": 7.268, "b": 5.248, "c": 12.547}, "sites": [["Hg", "4c", 0.0949, 0.25, 0.2351], ["N", "4c", 0.071, 0.25, 0.845], ["I", "4c", 0.3727, 0.25, 0.0932], ["O", "4c", 0.4376, 0.25, 0.72], ["O", "8d", 0.1354, 0.0423, 0.8765]], "relaxed_in": "r²SCAN+rVV10", "starting_structure": "a calculated one from the Materials Project"}, "ground_state": {"method": "r²SCAN+rVV10", "program": "our DFT code", "energy_above_hull_meV_per_atom": 0, "magnetic_order": "none"}, "notes_on_the_results": {"notes": ["The basins leave out 3% of the cell, where the density is under 0.001 electrons per bohr³."]}, "run_times": {"this_property": ["Our DFT code, r²SCAN+rVV10 single point with Bader charges (24 atoms, 105 k-points): 17 s on 16 vCPUs (AMD EPYC)."]}}